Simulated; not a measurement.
{"material": "amorphous WO₃", "defect": "interstitial O", "method": "These results are calculated by density functional theory, in the hybrid HSE06 unless a key names another functional. The film is modelled by 6 periodic cells, with no surface, which were chosen from 7 for a low energy and a wide gap. First the learned potential PET-MAD-S 1.6 quenched them from the melt at about 70 K/ps, with springs to keep hot anions from pairing. r²SCAN then aged each by keeping whichever of over 100 local disturbances lowered it, and r²SCAN+rVV10 relaxed it to zero stress. Plain r²SCAN then relaxed its atoms once more. Each site is a random hollow of a cell. The film only relaxes about the defect, and isn't melted or annealed with it. The search can move the defect by a bond or more, and to another place at each charge. Our plane-wave PAW DFT code relaxed each charge at fixed volume and spin, first in r²SCAN (500 eV) from distorted starts and from the neighbouring charges' structures, and then in HSE06 (450 eV) from the best of those, at Γ. Spin–orbit coupling and zero-point motion are left out. Charged cells have Kumagai and Oba's correction, and vertical levels that of Gake et al., both in our own code, with the film's dielectric constants from perturbation theory in r²SCAN, at Γ in one to three of its cells.", "known_error": "In our tests, mostly on vacancies, H and main-group guests in oxides and nitrides, a site's thermodynamic level in HSE06 moved by 0.05 eV in VASP at the same structures (root mean square), by 0.2 in a cell four times as large, and by 0.2 with 60% more starts, which moved a mean of six sites by 0.1. Most hardly moved, and a few by 1 eV or more. Those starts moved HSE06's vertical levels by 0.4 eV, and formation energies in both HSE06 and r²SCAN by 0.2, apart from two sites in Si₃N₄. Where we compared them, HSE06's gaps of such cells lay from about 1.5 eV under measured ones (SiO₂ and AlN) to about 1 over (Nb₂O₅), so whether a level near an edge is in a real film's gap isn't settled.", "check_against_measurements": "In HSE06, eleven vertical levels in amorphous oxides were 0.9 eV from measured absorption, photoemission and detrapping energies (root mean square), which misses our bar of 0.6, though an absorption also has the attraction that these leave out. The error in a change was 1.2 eV, against 2.1 for predicting none. HSE06's thermodynamic levels in two silicate glasses failed against redox potentials in melts: under 80% of pairs were in order, and changes were worse than predicting none. A melt compensates each charge and these cells don't, and the errors follow the defect's charge, by about 1 eV for each unit.", "definitions": "A level is the Fermi level at which two relaxed charges are equal in energy, whatever barrier lies between them. A vertical level keeps the atoms of its first charge, and has no attraction between electron and hole. Each method's edges are its own highest filled and lowest empty levels of the same cell with nothing added. They can be tail states, and they and the film's own traps can lie on the miscoordinated atoms that a fast quench leaves. U is the level at which a charge gains an electron less that at which it loses one. It is given only at sites where every carrier is on or beside the defect, so its mean needn't be the difference of the mean levels. A carrier counts as spread if under about half of it lies in a sphere of 15 atoms' volume. So small a cell can't hold a shallow, hydrogen-like state. A state with no unpaired electron is spin-restricted. Each method has its own state of each charge, which is the lowest that it found, except that one with a spread carrier has to be 0.7 eV lower to count, and one with a carrier trapped elsewhere 0.5 eV. Charges that weren't tried can be lower, as the film itself can trap further carriers. A bond is any contact within 0.45 Å of the covalent radii's sum that no third atom bridges at over 80°. Formation energies have the Fermi level at the method's own valence edge, and exchange atoms with O₂ molecules. They leave out what the glass itself gained, where undoing the defect shows a gain. An atom's spin or share is that in its Voronoi cell.", "charges_tried": ["+1", "0", "−1", "−2"], "site": "2 of 6", "place_angstrom": [3.74, 4.79, 0.02], "the_host_cells_atoms_by_number_of_bonds_in_r2scan": {"O": {"1": 19, "2": 58, "3": 4}, "W": {"5": 15, "6": 12}}, "structure_before_relaxing_made_from_the_r2scan_host": {"lattice_angstrom": [[9.794, -2.125, -1.981], [-2.135, 13.825, -0.435], [-2.049, -0.356, 15.87]], "positions_angstrom": {"O1": [0.78, 3.39, 9.56], "O2": [3.49, 8.09, 4.12], "O3": [7.04, 2.74, 9.49], "O4": [1.78, 6.83, 13.03], "O5": [-0.27, 7.88, 4.5], "O6": [2.2, 2.24, 11.39], "O7": [0.36, 8.74, 12.01], "O8": [5.17, 2.15, 13.73], "O9": [0.74, 8.05, 9.53], "O10": [2.7, 1.98, 8.86], "O11": [0.16, 4.12, 12.23], "O12": [7.6, 4.04, 3.63], "O13": [1.6, 5.73, 10.34], "O14": [3.06, 12.86, 13.17], "O15": [6.7, 0.85, 7.59], "O16": [-3.79, 3.27, 6.78], "O17": [1.76, 8.35, 6.34], "O18": [1.14, 0.55, 2.62], "O19": [4.11, 7.85, 7.88], "O20": [4.82, 11.45, 7.98], "O21": [-0.67, 11.83, 12.25], "O22": [6.52, 8.84, 3.23], "O23": [2.65, 3.65, 4.34], "O24": [5.3, 9.58, 9.91], "O25": [6.31, 9.47, 0.43], "O26": [5.66, 7.58, 5.26], "O27": [7.62, 1.53, 2.69], "O28": [-0.51, 7.17, 7.31], "O29": [4.57, 9.78, -1.5], "O30": [6.61, 11.49, 11.21], "O31": [6.63, 1.05, 11.46], "O32": [2.16, 10.66, 11.9], "O33": [4.09, 12.03, 10.43], "O34": [2.71, 9.66, 9.32], "O35": [6.29, 10.6, 5.08], "O36": [6.04, -1.4, 5.83], "O37": [7.24, 10.96, 8.69], "O38": [0.91, 2.49, 6.71], "O39": [-0.95, 12.37, 6.04], "O40": [4.49, 6.76, 13.22], "O41": [4.12, 0.53, 11.91], "O42": [4.49, 6.75, 10.45], "O43": [-1.43, 12.28, 0.73], "O44": [1.27, 5.13, 7.83], "O45": [3.73, 10.32, 1.22], "O46": [3.11, 4.63, 12.0], "O47": [-1.84, 11.45, 8.54], "O48": [4.05, 9.77, 6.14], "O49": [-1.33, 9.64, 6.51], "O50": [4.67, 7.76, 1.75], "O51": [3.35, -2.22, 14.69], "O52": [6.8, 6.34, 3.0], "O53": [5.23, 2.81, 2.49], "O54": [-1.17, 12.67, 15.07], "O55": [3.34, 6.13, 5.99], "O56": [4.64, 10.45, 12.72], "O57": [8.07, -0.23, 9.7], "O58": [1.12, 7.19, -2.17], "O59": [-1.34, 3.92, 7.62], "O60": [4.84, 0.87, 9.53], "O61": [8.77, 12.58, -2.27], "O62": [6.22, 11.8, -0.82], "O63": [7.95, -0.48, 4.18], "O64": [2.14, -0.45, 10.26], "O65": [5.45, 3.62, 5.12], "O66": [0.21, 10.73, 9.99], "O67": [8.89, 9.77, 1.45], "O68": [9.02, -2.04, 2.27], "O69": [4.41, 5.65, 3.75], "O70": [6.64, -0.77, 1.62], "O71": [-0.5, 9.56, 14.3], "O72": [-0.48, 2.97, 0.3], "O73": [-2.44, 10.33, 10.89], "O74": [-2.66, 11.1, 14.05], "O75": [-1.06, 5.86, 9.65], "O76": [9.3, 0.35, 1.03], "O77": [1.97, 3.11, 1.66], "O78": [3.4, 3.76, 6.96], "O79": [1.06, 7.68, 15.47], "O80": [2.87, 8.23, 11.2], "O81": [6.25, 12.9, 6.28], "W82": [-1.37, 7.89, 5.78], "W83": [4.08, 8.39, 9.59], "W84": [7.8, 10.71, 0.57], "W85": [3.86, 4.46, 5.2], "W86": [0.3, 6.44, 8.84], "W87": [5.02, 11.34, 6.17], "W88": [3.14, 0.95, 10.46], "W89": [7.45, 0.43, 5.83], "W90": [0.37, 7.89, 13.74], "W91": [-0.54, 11.38, 13.96], "W92": [6.66, 1.11, 9.43], "W93": [7.64, 9.24, 4.65], "W94": [8.11, -0.36, 2.34], "W95": [3.12, 11.07, 13.69], "W96": [0.65, 2.07, 1.54], "W97": [-1.53, 11.64, 10.33], "W98": [1.44, 4.02, 11.14], "W99": [1.84, 3.31, 7.85], "W100": [6.46, 2.58, 3.63], "W101": [1.38, 9.58, 10.7], "W102": [4.5, 9.05, 0.44], "W103": [3.37, 8.0, 5.96], "W104": [5.62, 11.82, 9.71], "W105": [3.34, 6.47, 12.02], "W106": [5.26, 7.28, 3.53], "W107": [-3.26, 12.57, 14.91], "W108": [5.8, 0.74, 13.03], "O109": [3.74, 4.79, 0.02]}}, "gap_in_hse06_ev": 3.94, "gap_in_r2scan_ev": 2.89, "levels": [{"charges": "+1/0", "above_valence_edge_in_hse06_ev": 2.36, "below_conduction_edge_in_hse06_ev": 1.57, "above_valence_edge_in_r2scan_ev": 1.55}, {"charges": "0/−1", "above_valence_edge_in_hse06_ev": 2.71, "below_conduction_edge_in_hse06_ev": 1.23, "above_valence_edge_in_r2scan_ev": 1.86, "notes_on_hse06": ["Here neither charge is the lowest anywhere in the gap."]}, {"charges": "−1/−2", "above_valence_edge_in_hse06_ev": 1.85, "below_conduction_edge_in_hse06_ev": 2.09, "above_valence_edge_in_r2scan_ev": 1.16}, {"charges": "0/−2", "above_valence_edge_in_hse06_ev": 2.28, "below_conduction_edge_in_hse06_ev": 1.66, "above_valence_edge_in_r2scan_ev": 1.51}, {"charges": "+1/−2", "above_valence_edge_in_hse06_ev": 2.31, "below_conduction_edge_in_hse06_ev": 1.63, "above_valence_edge_in_r2scan_ev": 1.52}], "vertical_levels": [{"from_charge": "+1", "to_charge": "0", "above_valence_edge_in_hse06_ev": 4.32, "below_conduction_edge_in_hse06_ev": -0.39, "notes_on_hse06": ["Here it lies within the conduction band."]}, {"from_charge": "0", "to_charge": "+1", "above_valence_edge_in_hse06_ev": -0.03, "below_conduction_edge_in_hse06_ev": 3.97, "notes_on_hse06": ["Here it lies within the valence band."]}, {"from_charge": "−1", "to_charge": "−2", "above_valence_edge_in_hse06_ev": 3.75, "below_conduction_edge_in_hse06_ev": 0.18}, {"from_charge": "−2", "to_charge": "−1", "above_valence_edge_in_hse06_ev": 0.52, "below_conduction_edge_in_hse06_ev": 3.42}], "u_by_charge_in_hse06_ev": {"0": 0.35, "−1": -0.86}, "states_in_hse06": [{"charge": "+1", "unpaired_electrons": 1, "carriers": "on or beside the defect", "lowest_of_the_charges_tried_at_fermi_levels": "below 2.31 eV", "formation_energy_in_hse06_ev": -1.17, "formation_energy_in_r2scan_ev": -0.49, "correction_included_in_hse06_ev": 0.1, "bonds_of_the_added_O": "O at 1.30, W at 2.12 Å", "O_atoms_that_moved_over_1.2_angstrom_and_may_have_moved_the_defect": 2, "new_bonds_between_anions": ["O53–O109 at 1.30 Å"], "atoms_with_most_spin": [{"atom": "O109", "spin": 0.53}, {"atom": "O53", "spin": 0.49, "from_the_added_atom_angstrom": 1.3, "bonds": "O at 1.30, W at 2.04 Å"}], "unpaired_electrons_tried_in_either_method": [1, 3], "starts": {"HSE06": 1, "r²SCAN": 29}, "largest_force_ev_per_angstrom": 0.018, "relaxed_positions_of_atoms_that_moved_over_0.15_angstrom": {"O5": [-0.5, 7.57, 4.61], "O10": [2.93, 2.15, 8.9], "O12": [7.29, 3.91, 4.08], "O16": [-3.63, 3.54, 6.89], "O17": [1.67, 8.5, 6.16], "O19": [3.97, 7.88, 7.79], "O20": [4.95, 11.46, 7.87], "O23": [1.84, 4.19, 4.32], "O26": [5.52, 7.5, 5.26], "O27": [7.32, 1.63, 2.56], "O33": [4.1, 11.93, 10.31], "O36": [6.16, -1.34, 5.73], "O38": [0.94, 2.39, 6.89], "O39": [-0.89, 12.2, 6.05], "O49": [-1.38, 9.5, 6.56], "O52": [6.67, 6.16, 3.15], "O53": [4.97, 2.53, 1.89], "O55": [3.14, 6.2, 5.86], "O59": [-1.13, 3.88, 7.84], "O63": [7.99, -0.23, 4.1], "O65": [4.53, 3.29, 4.32], "O69": [4.14, 5.72, 3.62], "O78": [3.29, 3.76, 6.68], "O81": [6.37, 12.88, 6.18], "W82": [-1.48, 7.74, 5.95], "W85": [3.35, 4.55, 4.94], "W89": [7.6, 0.45, 5.89], "W100": [6.19, 2.59, 3.53], "W103": [3.27, 8.07, 5.86], "O109": [5.57, 3.68, 1.82]}}, {"charge": "0", "unpaired_electrons": 0, "carriers": "on or beside the defect", "formation_energy_in_hse06_ev": 1.2, "formation_energy_in_r2scan_ev": 1.07, "bonds_of_the_added_O": "O at 1.43, W at 1.86 Å", "O_atoms_that_moved_over_1.2_angstrom_and_may_have_moved_the_defect": 1, "new_bonds_between_anions": ["O23–O109 at 1.43 Å"], "other_minima": [{"uncorrected_energy_over_this_in_hse06_ev": 0.15, "unpaired_electrons": 0}, {"uncorrected_energy_over_this_in_hse06_ev": 0.18, "unpaired_electrons": 0}], "unpaired_electrons_tried_in_either_method": [0, 2], "starts": {"HSE06": 3, "r²SCAN": 26}, "largest_force_ev_per_angstrom": 0.027, "relaxed_positions_of_atoms_that_moved_over_0.15_angstrom": {"O5": [-0.29, 7.69, 4.58], "O12": [7.39, 4.11, 3.83], "O23": [1.93, 3.72, 4.74], "O38": [0.84, 2.41, 6.87], "O53": [5.22, 2.76, 2.35], "O55": [3.55, 6.11, 6.02], "O65": [5.03, 3.5, 4.94], "O70": [6.7, -0.62, 1.56], "O77": [2.0, 3.12, 1.5], "O78": [3.26, 3.74, 6.89], "W85": [3.6, 4.53, 5.09], "O109": [2.41, 4.53, 3.67]}}, {"charge": "−1", "unpaired_electrons": 1, "carriers": "on or beside the defect", "formation_energy_in_hse06_ev": 3.91, "formation_energy_in_r2scan_ev": 2.93, "correction_included_in_hse06_ev": -0.01, "bonds_of_the_added_O": "W at 1.86 Å", "O_atoms_that_moved_over_1.2_angstrom_and_may_have_moved_the_defect": 2, "atoms_with_most_spin": [{"atom": "O109", "spin": 0.88}, {"atom": "O53", "spin": 0.23, "from_the_added_atom_angstrom": 2.5, "bonds": "W at 1.70 Å"}, {"atom": "W100", "spin": -0.12, "from_the_added_atom_angstrom": 1.9, "bonds": "O at 1.70, O at 1.86, O at 1.89, O at 1.97, O at 2.00, O at 2.15 Å"}], "other_minima": [{"uncorrected_energy_over_this_in_hse06_ev": 0.25, "unpaired_electrons": 1}], "unpaired_electrons_tried_in_either_method": [1], "starts": {"HSE06": 3, "r²SCAN": 31}, "largest_force_ev_per_angstrom": 0.031, "relaxed_positions_of_atoms_that_moved_over_0.15_angstrom": {"O5": [-0.56, 7.31, 4.57], "O10": [2.92, 2.15, 8.91], "O12": [7.24, 3.9, 4.04], "O16": [-3.66, 3.4, 6.84], "O17": [1.73, 8.57, 6.11], "O18": [1.15, 0.7, 2.56], "O19": [3.9, 7.78, 7.88], "O23": [1.89, 4.17, 4.35], "O24": [5.25, 9.5, 9.79], "O26": [5.58, 7.44, 5.2], "O27": [7.42, 1.6, 2.55], "O28": [-0.48, 7.02, 7.38], "O35": [6.4, 10.49, 5.04], "O36": [6.15, -1.55, 5.6], "O38": [0.95, 2.42, 6.89], "O39": [-0.83, 11.99, 6.1], "O47": [-1.91, 11.26, 8.57], "O48": [4.21, 9.71, 6.19], "O49": [-1.48, 9.35, 6.58], "O52": [6.66, 6.17, 3.02], "O53": [4.71, 1.57, 2.37], "O55": [3.2, 6.23, 5.89], "O59": [-1.19, 3.91, 7.79], "O60": [4.85, 0.7, 9.48], "O63": [8.08, -0.3, 4.1], "O65": [4.6, 3.32, 4.47], "O67": [8.89, 9.97, 1.46], "O68": [9.06, -1.86, 2.24], "O69": [4.13, 5.72, 3.6], "O76": [9.26, 0.46, 0.92], "O78": [3.3, 3.8, 6.75], "W82": [-1.56, 7.51, 5.9], "W84": [7.78, 10.87, 0.6], "W85": [3.39, 4.59, 4.97], "W87": [5.16, 11.34, 6.05], "W93": [7.66, 8.98, 4.66], "W94": [8.07, -0.15, 2.25], "W100": [5.87, 2.44, 3.25], "W103": [3.32, 8.12, 5.83], "O109": [5.75, 3.79, 1.98]}}, {"charge": "−2", "unpaired_electrons": 0, "lowest_of_the_charges_tried_at_fermi_levels": "above 2.31 eV", "formation_energy_in_hse06_ev": 5.75, "formation_energy_in_r2scan_ev": 4.09, "correction_included_in_hse06_ev": 0.09, "bonds_of_the_added_O": "W at 1.70 Å", "O_atoms_that_moved_over_1.2_angstrom_and_may_have_moved_the_defect": 2, "unpaired_electrons_tried_in_either_method": [0, 2], "starts": {"HSE06": 2, "r²SCAN": 18}, "largest_force_ev_per_angstrom": 0.019, "relaxed_positions_of_atoms_that_moved_over_0.15_angstrom": {"O1": [0.95, 3.36, 9.58], "O2": [3.82, 8.38, 4.09], "O3": [7.23, 2.7, 9.6], "O5": [-0.46, 7.15, 4.55], "O6": [2.44, 2.26, 11.37], "O8": [5.17, 2.19, 13.49], "O9": [0.64, 8.03, 9.66], "O10": [3.2, 2.41, 8.9], "O11": [0.23, 3.89, 12.25], "O12": [7.28, 3.9, 4.08], "O13": [1.61, 5.71, 10.49], "O15": [7.02, 0.99, 7.55], "O16": [-3.59, 3.5, 6.93], "O17": [2.09, 8.93, 6.14], "O18": [1.19, 0.71, 2.51], "O19": [3.78, 7.6, 8.0], "O21": [-0.81, 11.73, 12.23], "O22": [6.62, 8.68, 3.31], "O23": [1.85, 4.23, 4.27], "O24": [5.2, 9.49, 9.72], "O25": [6.35, 9.62, 0.46], "O26": [5.67, 7.06, 5.19], "O27": [7.41, 1.64, 2.47], "O28": [-0.35, 7.04, 7.35], "O30": [6.53, 11.33, 11.08], "O33": [4.04, 11.94, 10.32], "O35": [6.72, 10.5, 5.09], "O36": [6.17, -2.25, 5.43], "O37": [7.21, 10.73, 8.54], "O38": [1.11, 2.38, 6.93], "O39": [-0.61, 11.9, 6.1], "O41": [4.22, 0.4, 11.76], "O43": [-1.44, 12.45, 0.71], "O44": [1.47, 5.2, 7.97], "O45": [3.78, 10.31, 1.36], "O47": [-1.83, 11.02, 8.57], "O48": [4.84, 9.36, 6.47], "O49": [-1.37, 9.3, 6.52], "O50": [4.81, 7.76, 1.65], "O52": [6.77, 6.12, 2.91], "O53": [4.68, 1.31, 2.56], "O55": [3.11, 6.33, 5.76], "O58": [1.1, 7.23, -2.02], "O59": [-0.99, 4.04, 7.56], "O60": [5.05, 0.82, 9.38], "O61": [8.74, 12.68, -2.41], "O63": [8.08, -0.27, 4.07], "O64": [2.29, -0.19, 9.89], "O65": [4.56, 3.43, 4.34], "O67": [8.9, 10.0, 1.47], "O68": [9.1, -1.82, 2.23], "O69": [4.06, 5.8, 3.43], "O73": [-2.55, 10.06, 10.96], "O76": [9.29, 0.48, 0.89], "O77": [2.01, 3.21, 1.54], "O78": [3.34, 3.92, 6.63], "O81": [6.14, 12.88, 6.1], "W82": [-1.49, 7.44, 5.85], "W83": [3.96, 8.28, 9.61], "W84": [7.79, 10.91, 0.6], "W85": [3.36, 4.69, 4.84], "W87": [5.32, 11.21, 6.02], "W88": [3.37, 1.04, 10.32], "W89": [7.65, 0.69, 5.67], "W92": [6.86, 1.08, 9.35], "W93": [7.84, 8.93, 4.67], "W94": [8.06, -0.05, 2.22], "W97": [-1.65, 11.35, 10.35], "W99": [2.06, 3.41, 7.85], "W100": [5.75, 2.53, 3.05], "W103": [3.56, 8.16, 5.86], "W104": [5.53, 11.69, 9.57], "W106": [5.37, 7.13, 3.45], "O109": [5.64, 3.68, 1.81]}}]}